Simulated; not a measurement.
{"formula": "KMo3Se3", "space_group": "P6_3/m", "property": "relaxed structure and formation energy", "method": {"name": "r²SCAN", "program": "dft", "known_error": "On compounds other than oxides and halides in our tests, it missed measured formation enthalpies by 0.06 eV per atom and volumes by 1.6% on average. Its competing phases and elements may have used any of our builds. Put on one zero, their energies agreed within 0.13 meV per atom in nine of ten, but about one magnetic run in fifty ended in another state."}, "notes": ["A learned potential took the relaxation's first steps, and DFT finished it. No distortion of lower symmetry was looked for, except any that an order of spins or orbitals brings, so the crystal may be unstable against one.", "The hull is built from a list of measured and predicted phases of these elements, in the same method. Most of those were relaxed by a learned potential and then loosely by DFT, which in a few left the potential's cell as it was.", "In our tests the cohesive energies of 22 transition metals missed by 0.4 eV per atom on average, and a compound carries its elements' errors in proportion.", "The formation energy is relative to bcc K, bcc Mo and trigonal Se.", "Our list of phases has no other structure of this formula, so none was compared."], "caution": "Some of these results are doubtful; see the notes after them.", "structure": {"cell": {"a": 9.186, "c": 4.49}, "sites": [["K", "2c", "1/3", "2/3", 0.25], ["Mo", "6h", 0.0313, 0.1789, 0.25], ["Se", "6h", 0.3581, 0.2948, 0.25]], "relaxed_in": "r²SCAN", "before_relaxation": {"source": "a calculated one from the Materials Project", "space_group": "P6_3/m", "cell": {"a": 9.201, "c": 4.492}, "sites": [["K", "2c", "1/3", "2/3", 0.25], ["Mo", "6h", 0.0296, 0.1782, 0.25], ["Se", "6h", 0.3566, 0.2964, 0.25]]}}, "values": {"formation_energy_eV_per_atom": -0.844, "energy_above_hull_meV_per_atom": 0, "cohesive_energy_eV_per_atom": 4.46, "band_gap_eV": 0.0, "states_at_fermi_level_per_eV_per_atom": 0.01, "unenhanced_sommerfeld_coefficient_mJ_per_K2_per_mol_of_atoms": 0.02, "density_g_per_cm3": 5.71, "volume_Å3_per_atom": 23.43, "magnetic_order": "none", "dimensions_of_bonding": 3, "is_polar": false, "nearest_neighbours_Å": {"Mo–Se": 2.63, "K–Se": 3.49}, "neighbours": {"K": "9 Se (6 at 3.49 and 3 at 3.54 Å)", "Mo": "4 Se (1 at 2.63, 1 at 2.64 and 2 at 2.71 Å) and 6 Mo (2 at 2.63 and 4 at 2.71 Å)", "Se": "4 Mo (1 at 2.63, 1 at 2.64 and 2 at 2.71 Å) and 3 K (2 at 3.49 and 1 at 3.54 Å)"}, "shortest_distances_of_other_pairs_Å": {"K–Mo": 3.92}, "lowest_mixture_of_other_formulas": [{"formula": "KMo6Se7", "space_group": "R-3", "share_of_atoms": 0.769, "formation_energy_eV_per_atom": -0.727, "structure_is_by_analogy": true}, {"formula": "K2Se", "space_group": "Fm-3m", "share_of_atoms": 0.132, "formation_energy_eV_per_atom": -1.299, "structure_is_from": "the Materials Project"}, {"formula": "Mo", "share_of_atoms": 0.099}], "energy_above_that_mixture_meV_per_atom": -113}, "notes_on_the_results": {"notes": ["The states at the Fermi level are averaged over about 0.1 eV. The mesh of k-points doesn't resolve so few, so they and the Sommerfeld coefficient are only rough.", "Through its 4 Se, Mo shares edges with 4 Mo, and corners with 4 Mo (Mo–Se–Mo 60 to 112°). That count leaves out K.", "The relaxed crystal is itself among the listed phases, one from the Materials Project, and the Materials Project or the COD lists a sample in its space group.", "No lower state came from starting with parallel spins.", "It has no gap, as the valence and conduction bands overlap, by at least 0.03 eV.", "Its bands, in r²SCAN, touch or overlap only slightly, and that functional can close a real gap."]}, "run_times": {"relaxation_and_ground_state": ["r²SCAN single point, 5 runs (14 atoms): from 8 s (128 k-points, light settings) to 35 s (128 k-points, spin-polarised, light settings) on 4 vCPUs (Intel Xeon), summing to 1.8 min.", "r²SCAN single point (14 atoms, 396 k-points): 20 s on 16 vCPUs (Intel Xeon).", "r²SCAN relaxation (14 atoms, 112 k-points, 4 steps): 8 s on 16 vCPUs (Intel Xeon).", "r²SCAN single point with band energies, 2 runs (14 atoms, 112 k-points): 9 s (bands at 58 k-points) and 37 s (bands at 287 k-points) on 16 vCPUs (Intel Xeon).", "r²SCAN single point with band energies (14 atoms, 112 k-points, bands at 16 k-points): 51 s on 4 vCPUs (Intel Xeon).", "Together these used 30 vCPU-minutes."]}}